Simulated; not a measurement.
{"formula": "Cs3LaBr6", "space_group": "C2/c", "property": "surface energy and band edges", "of": {"face": "(1 0 -1)", "termination": "Cs, with Br at 0.53 Å beneath it as cut"}, "method": {"name": "r²SCAN+rVV10 on a slab", "program": "dft"}, "notes": ["The cut breaks 12.6 Cs–Br (3.51 to 3.87 Å) bonds per nm², for the two new faces together.", "The slab is bare and stoichiometric. A learned potential (PET-OMat) chose its cut and starting positions, from which r²SCAN+rVV10 relaxed it.", "The remaining notes are on the crystal's structure and ground state.", "The gap of a halide in r²SCAN+rVV10 is typically 25 to 35% too narrow, by our tests."], "caution": "Some of these results are doubtful; see the notes after them.", "structure": {"cell": {"a": 28.416, "b": 8.59, "c": 13.624, "beta": 98.93}, "sites": [["Cs", "8f", 0.049, 0.2054, 0.9221], ["Cs", "8f", 0.1565, 0.1835, 0.6449], ["Cs", "8f", 0.159, 0.3238, 0.2961], ["La", "4c", 0.25, 0.25, 0], ["La", "4e", 0, 0.2985, 0.25], ["Br", "8f", 0.058, 0.2597, 0.4433], ["Br", "8f", 0.0606, 0.0561, 0.1798], ["Br", "8f", 0.0599, 0.444, 0.6991], ["Br", "8f", 0.1725, 0.038, 0.9171], ["Br", "8f", 0.17, 0.4511, 0.0308], ["Br", "8f", 0.2495, 0.1085, 0.197]], "relaxed_in": "r²SCAN+rVV10", "starting_structure": "a calculated one from the Materials Project", "slab": {"atoms": 80, "thickness_A": 12.9, "surface_cell": {"a": 8.59, "b": 29.55, "gamma": 90.0}}}, "values": {"surface_energy_J_per_m2": null, "ionisation_energy_eV": null, "electron_affinity_eV": null}, "ground_state": {"method": "r²SCAN+rVV10", "program": "dft", "energy_above_hull_meV_per_atom": 16, "magnetic_order": "none"}, "notes_on_the_results": {"notes": ["Those differ slightly, which adds to the error of any difference between the runs, and can by itself fail a check.", "More than 3.5 Å below the face, neighbouring atoms move 0.9 Å against each other as the slab relaxes, so it may no longer be a piece of this crystal. So its figures are unreliable, and none is given as a value.", "The remaining notes are on the crystal's structure and ground state.", "Another structure of this formula, one built by analogy with a form of Cs₃LaI₆, in space group P4_2/m, lies 5 meV per atom below the crystal."], "on_the_method": {"known_error": "None applies, since it gives no value."}}, "run_times": {"this_property": ["The learned potential PET-OMat, first guess at the structure, which DFT may not use (40 atoms): 13 s on 4 vCPUs (Intel Xeon).", "The learned potential PET-OMat, screening and relaxations of candidate slabs, 3 runs (at most 128 atoms): from 1.9 min (1 face) to 9.0 min (16 faces) on 16 vCPUs (Intel Xeon), summing to 13 min.", "r²SCAN+rVV10 relaxation in a fixed cell, 7 runs (cell with vacuum): from 47 s (40 atoms, 4 k-points, 5 steps) to 4.5 min (160 atoms, 2 k-points, 9 steps) on 16 vCPUs (AMD EPYC), summing to 15 min.", "r²SCAN+rVV10 single point, 19 runs: from 12 s (40 atoms, 12 k-points) to 8.9 min (80 atoms, 28 k-points, cell with vacuum) on 16 vCPUs, summing to 36 min.", "r²SCAN+rVV10 single point with band energies, 5 runs: from 12 s (40 atoms, 6 k-points, bands at 1 k-point) to 6.5 min (160 atoms, 4 k-points, bands at 14 k-points, cell with vacuum) on 16 vCPUs (AMD EPYC), summing to 13 min.", "HSE06 single point (40 atoms, 4 k-points): 21 s on 32 vCPUs (AMD EPYC).", "HSE06 single point (40 atoms, 2 k-points, cell with vacuum): 45 s on 16 vCPUs (AMD EPYC).", "r²SCAN+rVV10 single point (80 atoms, 6 k-points, cell with vacuum): 13 min on 16 vCPUs (AMD EPYC).", "r²SCAN+rVV10 single point (80 atoms, 28 k-points, cell with vacuum): 12 min on 32 vCPUs (AMD EPYC).", "Together these used 31 vCPU-hours.", "These runs were for 7 cuts of its faces together."]}}